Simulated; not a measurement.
{"formula": "Ba3Si2P4", "space_group": "C2/c", "property": "relaxed structure and formation energy", "method": {"name": "r²SCAN+rVV10", "program": "dft"}, "notes": ["A learned potential took the relaxation's first steps, and DFT finished it. No distortion of lower symmetry was looked for, except any that an order of spins or orbitals brings, so the crystal may be unstable against one.", "The hull is built from a list of measured and predicted phases of these elements, in the same method. Most of those were relaxed by a learned potential and then loosely by DFT, which in a few left the potential's cell as it was.", "A label such as Ba1 counts that element's sites, in the structure's order.", "The formation energy is relative to bcc Ba, diamond Si and black P (measured enthalpies usually start from red P or else from white P, which lies higher)."], "caution": "Some of these results are doubtful; see the notes after them.", "structure": {"cell": {"a": 15.71, "b": 8.92, "c": 6.864, "beta": 95.62}, "sites": [["Ba", "4e", 0, 0.005, 0.25], ["Ba", "8f", 0.1254, 0.3718, 0.5376], ["Si", "8f", 0.1919, 0.1556, 0.9991], ["P", "8f", 0.0716, 0.2787, 0.0153], ["P", "8f", 0.2094, 0.0589, 0.6872]], "relaxed_in": "r²SCAN+rVV10", "before_relaxation": {"source": "a calculated one from the Alexandria database", "space_group": "C2/c", "cell": {"a": 15.798, "b": 8.876, "c": 7.117, "beta": 94.06}, "sites": [["Ba", "4e", 0, 0.0092, 0.25], ["Ba", "8f", 0.1265, 0.3728, 0.5503], ["Si", "8f", 0.1919, 0.1539, 0.9989], ["P", "8f", 0.0705, 0.2768, 0.0062], ["P", "8f", 0.2129, 0.0558, 0.6948]]}}, "values": {"formation_energy_eV_per_atom": -0.922, "energy_above_hull_meV_per_atom": 99, "cohesive_energy_eV_per_atom": 4.31, "band_gap_eV": 0.67, "gap_is_direct": true, "least_direct_gap_eV": 0.67, "density_g_per_cm3": 4.11, "volume_Å3_per_atom": 26.59, "magnetic_order": "none", "dimensions_of_bonding": 3, "is_polar": false, "nearest_neighbours_Å": {"Si–P": 2.2, "Ba–P": 3.19}, "neighbours": {"Ba1": "6 P (2 at 3.19, 2 at 3.25 and 2 at 3.41 Å)", "Ba2": "7 P at 3.19 to 3.70 Å", "Si": "3 P (1 at 2.20, 1 at 2.31 and 1 at 2.35 Å) and 1 Si at 2.48 Å [SiP₃, with angles of 101, 114 and 116°]", "P1": "1 Si at 2.20 Å and 6 Ba at 3.19 to 3.70 Å", "P2": "2 Si at 2.31 and 2.35 Å (143° apart) and 4 Ba (2 at 3.21, 1 at 3.41 and 1 at 3.48 Å)"}, "shortest_distances_of_other_pairs_Å": {"Ba–Ba": 3.43, "Ba–Si": 3.61}, "lowest_mixture_of_other_formulas": [{"formula": "Ba2SiP2", "space_group": "P2_1/c", "share_of_atoms": 0.556, "formation_energy_eV_per_atom": -1.12, "structure_is_by_analogy": true}, {"formula": "BaSiP2", "space_group": "C2/c", "share_of_atoms": 0.444, "formation_energy_eV_per_atom": -0.895, "structure_is_from": "Alexandria"}], "energy_above_that_mixture_meV_per_atom": 99}, "notes_on_the_results": {"notes": ["With a gap as narrow as this crystal's, r²SCAN+rVV10 can put the wrong valley lowest, as it does in Ge.", "Through its 6 P, Ba1 shares faces with 2 Ba, edges with 4 Ba and 4 Si, and corners with 12 Ba (Ba–P–Ba 122 to 158°). Through its 7 P, Ba2 shares faces with 3 Ba, edges with 5 Ba and 2 Si, and corners with 10 Ba and 6 Si. Through its 3 P, Si shares edges with 4 Ba, and corners with 6 Ba and 2 Si (Si–P–Si 143°).", "Another structure of this formula, one built by analogy with a form of Ba₃Si₂As₄, in space group C2/c too but with its atoms arranged differently, lies 94 meV per atom below the crystal. That structure has a formation energy of −1.015 eV per atom and 28.2 Å³ per atom, and is listed with 18 atoms in its primitive cell. On its own mesh of k-points, that structure's gap is 0.9 eV in r²SCAN+rVV10 (a full calculation, which looks between those k-points, may find it up to 1 eV narrower, or closed).", "No moments survive from a start with parallel spins.", "The band gap is direct, at Γ. The valence bands are as high at a point near k = (0.18, 0, 0.11), to within 0.01 eV. Here k is in the reciprocal axes of the conventional cell.", "At its size, the gap in r²SCAN+rVV10 is typically 20 to 40% too narrow, by our tests, and can be under half the real one."], "on_the_method": {"known_error": "On compounds with a large volume per atom in our tests, it missed measured formation enthalpies by 0.06 eV per atom and volumes by 1.7% on average. Its competing phases and elements may have used any of our builds. Put on one zero, their energies agreed within 0.13 meV per atom in nine of ten, but about one magnetic run in fifty ended in another state."}}, "run_times": {"relaxation_and_ground_state": ["The learned potential PET-MAD, first guess at the structure, which DFT may not use (18 atoms): 14 s on 4 vCPUs (Intel Xeon).", "r²SCAN+rVV10 single point, 2 runs (18 atoms): 8 s (24 k-points, spin-polarised) and 10 s (90 k-points) on 16 vCPUs (AMD EPYC).", "r²SCAN+rVV10 relaxation (18 atoms, 48 k-points, 8 steps): 16 s on 16 vCPUs (AMD EPYC).", "r²SCAN+rVV10 single point with band energies, 4 runs (18 atoms, 48 k-points): from 7 s (bands at 6 k-points) to 22 s (bands at 90 k-points) on 16 vCPUs (AMD EPYC), summing to 44 s.", "Together these used 22 vCPU-minutes."]}}